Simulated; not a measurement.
{"formula": "Ba2Y2O5", "space_group": "C2/m", "property": "point defect", "of": {"defect": "Y on Ba's site"}, "method": {"name": "r²SCAN supercell at one k-point, searched from several starting structures in PBEsol, relaxed in VASP, given its energies by single points in our DFT code, corrected for its size, and set against HSE06's band edges", "program": "VASP 6.6.1 for the supercells' structures, with our DFT code for their energies, our DFT code for the band edges and the permittivity, and pydefect 0.10.1 for the correction", "known_error": "This sort of defect wasn't checked systematically, but donors' levels deeper than 0.1 eV were 0.4 eV from measured ones on average, and anion vacancies' 0.6 eV; formation energies were 0.5 eV off for Schottky and Frenkel pairs, nearly all in halides, and a like calculation of neutral oxygen vacancies was 0.8 eV off. All those tests but the oxygen vacancies' had VASP's energies for the supercells, and not our DFT code's. The cells weren't relaxed again in our DFT code, which would usually change the energies only slightly."}, "notes": ["Charges from +1 to −1 were calculated, in a supercell of 72 atoms whose images lie 11.1 Å apart. There, at one mean-value k-point, away from Γ, VASP relaxed ten defect structures with PBEsol, and then, with r²SCAN, the best at each charge that the defect held. A relaxation stops, often at its first step in the second functional, once it is predicted to gain under 4 meV more in the first or 8 meV in the second, and that gain is counted. One that runs out of steps may have up to 50 meV left. The size correction (after Kumagai and Oba) uses a static permittivity of 13.9 to 19.9 by axis.", "The remaining notes are on the crystal's structure and ground state.", "The gap in r²SCAN is typically 20 to 30% too narrow, by our tests."], "caution": "Some of these results are doubtful; see the notes after them.", "structure": {"cell": {"a": 12.346, "b": 4.299, "c": 7.082, "beta": 123.71}, "sites": [["Ba", "4i", 0.3702, 0, 0.0214], ["Y", "4i", 0.1125, 0, 0.4132], ["O", "2a", 0, 0, 0], ["O", "4i", 0.1133, 0, 0.7265], ["O", "4i", 0.3442, 0, 0.6188]], "relaxed_in": "r²SCAN", "starting_structure": "a calculated one from the Alexandria database"}, "values": {"host_band_gap_eV": 4.35, "stable_charges": [1, 0], "further_charges_may_be_stable": true, "transition_levels": [{"charges": "+1/0", "above_valence_band_eV": 4.32, "below_conduction_band_eV": 0.03, "kind": "shallow donor"}], "formation_energy_with_fermi_level_at_valence_band_top_eV": {"+1": -2.75, "0": 1.56}, "formation_energy_with_fermi_level_in_mid_gap_eV": -0.58, "growth_for_these_energies": {"favours_the_defect": "most", "chemical_potentials_from_elements_at_0_K_eV": {"Y": -1.6, "Ba": -0.06}, "in_equilibrium_with": ["the phases into which the crystal would decompose, in its place", "solid BaO from the Materials Project", "solid BaY₂O₄ from the Materials Project", "solid Ba₂O from our own calculations"]}, "opposite_growth": {"chemical_potentials_from_elements_at_0_K_eV": {"Y": -8.14, "Ba": -4.42}, "in_equilibrium_with": ["the phases into which the crystal would decompose, in its place", "O₂ gas at 1000 K and 1 bar", "solid BaO from the Materials Project", "solid BaY₂O₄ from the Materials Project"], "adds_to_formation_energy_eV": 2.18}}, "ground_state": {"method": "r²SCAN", "program": "our DFT code", "energy_above_hull_meV_per_atom": 56, "magnetic_order": "none"}, "notes_on_the_results": {"notes": ["Aligned by the mean electrostatic potential, HSE06's valence-band top lies 0.74 eV below r²SCAN's, and its conduction-band bottom 0.34 eV above r²SCAN's, whose gap is 3.28 eV with the supercell's settings. Unless it is said below, a deep level stays put while those edges move, so its depth changes by that edge's shift.", "The formation energies and levels are from single points in our DFT code with r²SCAN, at the same k-point, on the structures that VASP relaxed: the perfect cell's and the defect's at a charge of +1. The elements' energies are our DFT code's too, as the chemical potentials are. The structures, the spins, the orbitals that decide which states count and the band masses are VASP's. So are r²SCAN's own gap and band edges above.", "The level (+1/0) is shallow: no deeper state of its electron was found by a search that began in PBEsol, and a hydrogen-like model with a calculated band mass of 0.69 free-electron masses binds it by roughly 0.035 eV.", "At a charge of +1, it has 7 O at 2.16 to 2.75 Å, where Ba had 7 O at 2.66 to 2.99 Å, and lies 0.3 Å off the site, and one O atom has moved 0.7 Å towards the defect's site.", "These energies put the crystal 56 meV per atom above its competing phases of other formulas, so it is taken as level with them, which narrows the chemical potentials' range or fixes them.", "At a charge of −1 the extra electrons spread widely from each of the search's usual starting structures that settled in PBEsol, whose conduction band lies too low. So four distorted starting structures were relaxed again at a k-point where that band lies 0.55 eV higher. None gave a settled structure with those electrons localised in the gap. A DX centre isn't ruled out.", "O₂ is taken as no richer than at 1000 K and 1 bar, and all else is at 0 K. With the Fermi level less than 2.75 eV above the valence-band top its energy is below zero, so it would form until it had pushed the Fermi level back. No growth is in equilibrium with so unstable a crystal. Its own atoms' chemical potentials are on average 0.06 eV higher than those that are used, and one element's may be many times that, which would shift the formation energies, but not the levels.", "Only the nearest neighbours are listed, so longer bonds may be left out. HSE06 often makes so wide a gap too narrow, by a few tenths of an eV or, in the widest, by over 2 eV, so levels may lie further from one edge or both than is given, and one just inside the true gap may be missed. The edges' error also passes into the formation energies of charged states, and of those with a shallow or localised carrier.", "The remaining notes are on the crystal's structure and ground state.", "Another structure of this formula, one built by analogy in space group Pbam, lies 5 meV per atom below the crystal."]}, "run_times": {"this_property": ["Our DFT code, r²SCAN single point, 3 runs: from 7 s (9 atoms, 72 k-points) to 48 s (72 atoms, 1 k-point, charged cell) on 4 vCPUs (Intel Xeon), summing to 86 s.", "Our DFT code, HSE06 single point with band energies (9 atoms, 36 k-points, bands at 3 k-points): 29 s on 16 vCPUs (AMD EPYC).", "Our DFT code, r²SCAN single point with band energies (9 atoms, 135 k-points, bands at 4 k-points): 6 s on 4 vCPUs (AMD EPYC 9R45).", "Our DFT code, r²SCAN DFPT Γ-point phonons, permittivity and Born charges with their ground state (9 atoms, 72 k-points, further k-points of its own for the field's response): 19 s on 16 vCPUs (AMD EPYC).", "pydefect, finite-size charge corrections, 11 runs: 2 to 3 s each on 4 vCPUs (Intel Xeon), summing to 24 s.", "Its runs, timed or not, include those on the perfect crystal, and any on an element, but not those behind its hull of competing phases."]}}